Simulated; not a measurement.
{"property": "migration barrier, by several methods", "host": "HfSiO4", "host_structure": "zircon-type", "defect": "interstitial Ar", "charge": 0, "unpaired_electrons": 0, "definition": "The highest point of the lowest path that was found on which the guest can travel without end in at least one direction, counted from the defect's lowest form (a form is a relaxed local minimum), at a fixed charge and spin. As for diffusion in equilibrium, the path needn't pass through that form, though a guest that starts there has to get out of it first. The guest may take a host atom's site while that atom stays beside it (within 3.3 Å for the lowest form, unless the path has a lower one, and about 4.7 Å on the way, or 0.3 Å more in the larger cell). It leaves out the energy to form the defect, and any trapping at others. That path is r²SCAN's, for travel along [0 0 1]. Only this charge was tried. It needn't be the stable one at a given Fermi level.", "in_every_method": "The structures are r²SCAN's, in fixed supercells on the host's r²SCAN lattice, and the other methods' values are at those. A method shares the doubts of those that it builds on. There is no zero-point, thermal or spin–orbit term, and the two functionals have no added dispersion term. The values are for supercells with no spin polarisation, and a state with opposite moments on two parts of the defect can be lower.", "check_against_measurements": "The only measured barriers of interstitials in oxides were of H, Li and He in TiO₂, SnO₂ and In₂O₃. The methods agreed far better with each other than with those. The search can miss a lower form or path, which no later method would mend, and a measured barrier can include trapping or be along a harder direction.", "methods": [{"method": "r²SCAN", "program": "dft", "how": "Plane-wave PAW DFT, on the host's r²SCAN lattice, with the supercell fixed and all atoms free. Forms were relaxed from many starts and joined by climbing-image elastic bands, in r²SCAN at 420 eV, in 96 sites with one mean-value k-point. The search then went on from its low forms and hops in 324 sites with the Γ point. In all it took 54 relaxations and 27 bands in r²SCAN. r²SCAN's barrier is from single points on the deciding structures, at 520 eV with one mean-value k-point. Those runs were made earlier, and aren't among the times below.", "known_error": "It missed 5 measured barriers in oxides by 0.42 eV on average (at worst 1.16 too low).", "barrier_eV": 0.02}, {"method": "HSE06", "program": "dft", "how": "r²SCAN's value, plus the change from r²SCAN to HSE06 in self-consistent single points, in 96 sites at 520 eV with one mean-value k-point.", "known_error": "It missed 5 measured barriers in oxides by 0.44 eV on average (at worst 1.17 too low).", "barrier_eV": 0.02}, {"method": "RPA+ on r²SCAN's orbitals", "program": "dft", "how": "r²SCAN's value, plus the change from r²SCAN to exact exchange with random-phase correlation and a local short-range correction, evaluated once on r²SCAN's orbitals. That is for the whole cell of 96 sites at 500 eV, without the cores' correlation, at the one k-point (½, ½, 0).", "known_error": "It missed 5 measured barriers in oxides by 0.47 eV on average (at worst 1.16 too low). Another k-point moved its change by up to 0.24 eV in a test with a small gap, and by 0.03 or less in four others.", "doubts": ["Some of these results are doubtful; see the notes after them."], "barrier_eV": 0.01, "each_run_with_its_scf": ["34.4 minutes on 32 vCPUs, with 29 GiB", "30.7 minutes on 32 vCPUs, with 29 GiB"], "notes_on_the_results": {"doubts": ["In this method r²SCAN's two structures are level within 0.03 eV, so they probably aren't its own minimum and saddle, and its own barrier may be higher."]}}, {"method": "RPA+ on HSE06's orbitals", "program": "dft", "how": "HSE06's value, plus the change from HSE06 to exact exchange with random-phase correlation and a local short-range correction, evaluated once on HSE06's orbitals. That is for the whole cell of 96 sites at 500 eV, without the cores' correlation, at the one k-point (½, ½, 0).", "known_error": "It missed 5 measured barriers in oxides by 0.47 eV on average (at worst 1.16 too low). Other k-points moved its change by up to 0.05 eV in five hops in Si and Ge.", "doubts": ["Some of these results are doubtful; see the notes after them."], "barrier_eV": 0.02, "each_run_with_its_scf": ["43.2 minutes on 32 vCPUs, with 42 GiB", "39.0 minutes on 32 vCPUs, with 42 GiB"], "notes_on_the_results": {"doubts": ["In this method r²SCAN's two structures are level within 0.03 eV, so they probably aren't its own minimum and saddle, and its own barrier may be higher."]}}, {"method": "CCSD(T) embedded in RPA+", "program": "dft", "how": "The value in RPA+ on HSE06's orbitals, plus the change when coupled cluster with singles, doubles and perturbative triples replaces it for 78 electrons on and around 1 Ar, 6 O, 1 Hf and 1 Si, in the same cell and at the same k-point. It keeps about 8 to 11 virtual natural orbitals for each occupied one, with an MP2 correction for more. The rest of the crystal stays in RPA+.", "known_error": "It missed 5 measured barriers in oxides by 0.46 eV on average (at worst 1.13 too low). A larger region or more virtual orbitals moved it by up to 0.03 eV in five simple closed-shell hops.", "doubts": ["Some of these results are doubtful; see the notes after them."], "barrier_eV": 0.02, "each_run_with_its_scf_and_rpa": ["95.5 minutes on 32 vCPUs, with 43 GiB", "122.1 minutes on 32 vCPUs, with 43 GiB"], "notes_on_the_results": {"doubts": ["In this method r²SCAN's two structures are level within 0.03 eV, so they probably aren't its own minimum and saddle, and its own barrier may be higher."]}}], "warnings_in_those_runs": {"correlation_precision": "With these settings, the correlated method runs partly below double precision."}, "structures": {"about": "r²SCAN's places in the smaller cell, in Å, of the atoms near the change, at the minimum and then at the saddle, where like atoms are paired by nearness. The saddle needn't lie beside the minimum, so the arrows needn't show a single hop, and an atom's periodic image may be nearer to the guest than the place that is shown. A star marks CCSD(T)'s region.", "unit_cell_ang": [[6.582, 0.0, 0.0], [0.0, 6.582, 0.0], [0.0, 0.0, 5.971]], "supercell_ang": [[-6.582, 6.582, 5.971], [6.582, -6.582, 5.971], [6.582, 6.582, -5.971]], "atoms": ["Ar* 0.00 0.00 0.00 → -0.07 -0.08 -0.27", "O* 2.03 -0.69 0.84 → 1.93 -0.65 0.83", "O* -2.26 -0.56 0.16 → -2.31 -0.52 0.21", "O* 0.34 2.17 -0.80 → 0.37 2.16 -0.76", "O* 0.46 -1.95 -1.35 → 0.50 -2.07 -1.37", "O* -0.53 1.79 1.66 → -0.52 1.65 1.62", "Hf* -1.82 1.70 -0.28 → -1.83 1.69 -0.27", "Si* 1.73 -1.87 -0.27 → 1.73 -1.87 -0.27", "O* -1.70 0.38 -2.14 → -1.79 0.38 -2.17", "Hf 1.60 1.68 1.23 → 1.59 1.66 1.22", "O -0.54 -1.64 2.20 → -0.55 -1.61 2.20", "Si -1.86 -1.73 1.22 → -1.87 -1.70 1.23", "Hf -1.79 -1.74 -1.77 → -1.80 -1.74 -1.77", "Si 1.54 1.73 -1.78 → 1.55 1.72 -1.77", "O 1.47 0.41 -2.75 → 1.47 0.40 -2.74", "O 2.74 1.60 -0.68 → 2.76 1.59 -0.68"]}, "run_times": ["r²SCAN single point, in the DFT code, 2 runs (97 atoms): 12 to 13 s each on 16 vCPUs (AMD EPYC).", "HSE06 single point, in the DFT code, 2 runs (97 atoms): 66 s each on 16 vCPUs (AMD EPYC).", "RPA+ single point on r²SCAN's orbitals, in the DFT code, 2 runs (97 atoms): 1,841 to 2,067 s each on 32 vCPUs (AMD EPYC).", "RPA+ single point on HSE06's orbitals, in the DFT code, 2 runs (97 atoms): 2,343 to 2,591 s each on 32 vCPUs (AMD EPYC).", "CCSD(T) within RPA+ single point on HSE06's orbitals, in the DFT code, 2 runs (97 atoms): 5,734 to 7,326 s each on 32 vCPUs (AMD EPYC)."]}